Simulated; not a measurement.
{"formula": "CaZnGeO4", "space_group": "Cmcm", "property": "lattice thermal conductivity", "of": {"temperature_K": 300}, "method": {"name": "the phonons' Boltzmann equation with three-phonon, four-phonon and isotope scattering, and wave-like tunnelling between branches, on forces from r²SCAN", "program": "The DFT code, phono3py 4.13 and FourPhonon 1.3, with our own scripts for the force constants", "known_error": "In our test of r²SCAN near 300 K on 44 crystals that are bonded in three dimensions, it lay typically 13% above single crystals' measured values and 50% above polycrystals', and one in ten was off by a factor of 2."}, "notes": ["The conductivity is a mean over directions, for the perfect lattice as it is at 0 K, whether or not that survives to this temperature.", "The force constants were fitted to the forces in 100 randomly displaced supercells, with Born charges found by perturbation theory with r²SCAN.", "The strongest bonds set the cubic forces' share, which says little of a loosely held atom.", "The carriers' medians are weighted by the heat that each mode carries, and that of the free path needn't be the product of the other two. These medians follow whichever modes still carry the heat, so more scattering can raise them.", "The carriers' speed along a direction is only its part that way, and the figures that name no direction are of the mean.", "Branches are counted from the lowest at each wavevector.", "The phonons' mesh has 630 wavevectors, and a listed mode's share of the heat is that of all its equivalent wavevectors together. The modes nearest Γ also stand for the longer waves that the mesh misses, so their shares, and those of the lowest frequencies, depend on the mesh.", "Tunnelling between branches is in the conductivity, and is left out of the shares of the heat and of the medians.", "The crystal is taken as perfectly ordered, and any mixing of its elements on one kind of site, as in a solid solution, would usually lower the conductivity, and greatly if their masses differ widely.", "An element's sites are numbered in the order in which the structure lists them.", "Wavevectors q are in the reciprocal axes of the conventional cell. After ≡ comes the shortest equivalent one.", "The remaining notes are on the crystal's structure and ground state.", "The gap in r²SCAN is typically 20 to 30% too narrow, by our tests."], "structure": {"cell": {"a": 6.075, "b": 9.252, "c": 6.37}, "sites": [["Ca", "4a", 0, 0, 0], ["Zn", "4c", 0, 0.3435, 0.25], ["Ge", "4c", 0, 0.6414, 0.25], ["O", "8f", 0, 0.2516, 0.5232], ["O", "8g", 0.2205, 0.5146, 0.25]], "relaxed_in": "r²SCAN", "starting_structure": "a calculated one from the Alexandria database"}, "values": {"conductivity_W_per_m_K": 11, "conductivity_by_axis_W_per_m_K": {"a": 8.9, "b": 7.5, "c": 18}, "isotopically_pure_conductivity_W_per_m_K": 12, "conductivity_in_100_nm_grains_W_per_m_K": 7.7, "conductivity_by_axis_within_one_100_nm_grain_W_per_m_K": {"a": 5.6, "b": 5.0, "c": 13}, "frequency_below_which_heat_is_carried_in_100_nm_grains_cm-1": {"50%": 86, "90%": 217}, "percent_of_heat_by_the_lowest_three_branches_in_100_nm_grains": 54, "lattice_thermal_diffusivity_mm2_per_s": 4.6, "isochoric_heat_capacity_MJ_per_m3_K": 2.48, "heat_carriers": {"median_free_path_nm": 37, "median_speed_km_per_s": 3.3, "median_lifetime_ps": 9.8, "percent_of_heat_capacity_that_carries_half_the_heat": 1.8}, "heat_carriers_along_the_best_direction": {"median_speed_km_per_s": 3.2, "median_lifetime_ps": 8.0, "percent_of_heat_capacity_that_carries_half_the_heat": 1.4}, "heat_carriers_along_the_worst_direction": {"median_speed_km_per_s": 2.5, "median_lifetime_ps": 13, "percent_of_heat_capacity_that_carries_half_the_heat": 0.5}, "frequency_below_which_heat_is_carried_cm-1": {"50%": 70, "90%": 190}, "percent_of_heat_by_frequency_cm-1": {"0 to 50": 21, "50 to 75": 32, "75 to 100": 16, "100 to 125": 6, "125 to 150": 7, "150 to 175": 6, "175 to 200": 3, "200 to 225": 3, "225 to 250": 1, "over 250": 5}, "percent_of_heat_by_branch": {"1": 24, "2": 25, "3": 18, "4": 4, "5": 3, "6": 2, "7 to 42": 24}, "modes_that_carry_the_most_heat": [{"branch": 3, "at": "q = (0, 0, 1/7)", "equivalent_wavevectors": 2, "frequency_cm-1": 57, "speed_km_per_s": 7.5, "lifetime_ps": 33, "percent_of_heat": 2.5}, {"branch": 3, "at": "q = (1/9, 0, 1/7)", "equivalent_wavevectors": 4, "frequency_cm-1": 63, "speed_km_per_s": 6.8, "lifetime_ps": 20, "percent_of_heat": 2.0}, {"branch": 2, "at": "q = (1/9, 1/5, 1/7)", "equivalent_wavevectors": 8, "frequency_cm-1": 46, "speed_km_per_s": 3.9, "lifetime_ps": 29, "percent_of_heat": 1.7}, {"branch": 1, "at": "q = (1/9, 1/5, 1/7)", "equivalent_wavevectors": 8, "frequency_cm-1": 43, "speed_km_per_s": 4.0, "lifetime_ps": 27, "percent_of_heat": 1.7}, {"branch": 3, "at": "q = (1/9, 1/5, 0)", "equivalent_wavevectors": 4, "frequency_cm-1": 57, "speed_km_per_s": 6.0, "lifetime_ps": 22, "percent_of_heat": 1.6}, {"branch": 3, "at": "q = (1/9, 0, 0)", "equivalent_wavevectors": 2, "frequency_cm-1": 40, "speed_km_per_s": 6.4, "lifetime_ps": 39, "percent_of_heat": 1.6}, {"branch": 2, "at": "q = (0, 1/5, 1/7)", "equivalent_wavevectors": 4, "frequency_cm-1": 43, "speed_km_per_s": 4.1, "lifetime_ps": 41, "percent_of_heat": 1.5}, {"branch": 3, "at": "q = (1/9, 1/5, 1/7)", "equivalent_wavevectors": 8, "frequency_cm-1": 70, "speed_km_per_s": 5.8, "lifetime_ps": 12, "percent_of_heat": 1.5}], "heat_capacity_weighted_anharmonic_linewidth_percent_of_frequency": 1.9, "cubic_forces_at_classical_thermal_displacements_percent_of_harmonic": 17, "four_phonon_percent_of_heat_carrying_phonons_scattering": 6, "tunnelling_percent_of_conductivity": 4}, "ground_state": {"method": "r²SCAN", "program": "dft", "energy_above_hull_meV_per_atom": 36, "magnetic_order": "none"}, "notes_on_the_results": {"notes": ["The conductivity would be 6% higher without four-phonon scattering, and 1% lower in the relaxation-time approximation.", "Our own correction for the longest sound waves, which phono3py's mesh samples poorly, gives 10% of the conductivity.", "The grains' walls are taken to scatter every phonon. The conductivity in grains includes 0.41 W/(m K) of tunnelling, which was calculated again with the walls' scattering added to the modes' widths. The values by axis within one grain include tunnelling.", "Tunnelling isn't calculated again for the mean values without four-phonon scattering and with one isotope of each element, but is held at 0.41 W/(m K).", "By the fitted force constants, the lowest optical mode at Γ is 55 cm⁻¹, moving the atoms mostly along c, with 49% of its kinetic energy on Zn, 33% on Ge and 18% on O (18% on O1); and the lowest mode of the waves that double the cell, at the zone-boundary point q = (1, 0, 0) ≡ (0, 1, 0), is 29 cm⁻¹, moving the atoms mostly along c, with 38% of its kinetic energy on Zn, 31% on Ge and 24% on O (17% on O1). Under 40 cm⁻¹ the fit can be off by tens of cm⁻¹, and can hide a weak instability. A mode can be low because its atoms are heavy, so these shares needn't show which atom is held most loosely.", "A separate calculation of its harmonic spectrum, by frozen waves, found no imaginary mode at its own wavevectors."]}, "run_times": {"this_property": ["Drawing of randomly displaced supercells: 2 s on 4 vCPUs (AMD EPYC).", "r²SCAN single point, 60 runs: from 13 s (56 atoms, 4 k-points) to 28 s (70 atoms, 4 k-points) on 4 vCPUs (AMD EPYC), summing to 19 min.", "r²SCAN single point, 44 runs: from 6 s (56 atoms, 2×2×2 k-mesh) to 13 s (70 atoms, 2×2×2 k-mesh) on 16 vCPUs (AMD EPYC), summing to 7.1 min.", "r²SCAN DFPT permittivity and Born charges with their ground state (14 atoms, 48 k-points, further k-points of its own for the field's response): 17 s on 16 vCPUs (AMD EPYC).", "phono3py and FourPhonon, phonon Boltzmann transport with three-phonon scattering and randomly sampled four-phonon processes, after a fit of force constants to given forces (14 atoms, 630 three-phonon q-points): 4.9 min on 16 vCPUs (AMD EPYC).", "Together these used 4.6 vCPU-hours."]}}